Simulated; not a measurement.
{"formula": "NaErO2", "space_group": "C2/c", "property": "orbital make-up of the electronic states", "method": {"name": "r²SCAN, with Löwdin's projections of the states", "program": "our DFT code", "known_error": "In our tests on 61 crystals, our DFT code and VASP agreed within 0.05 eV on a centre and 1 point on a share nine times in ten, but another choice of orbitals often changes a share by 10 to 60% of itself, and typically moves a centre by 0.1 eV, or by 0.3 for an early metal's d and 0.7 for a metal's p."}, "notes": ["Our DFT code projects the states on free atoms' orbitals, made orthogonal by Löwdin's method, and our own script averages over energy, so counts and shares are approximate.", "A shell's centre is the mean energy of the middle 80% of its filled states, over all its element's atoms, and its marks are the means around their 10% and 90% points. Its count includes its share of the bonds, so a formally empty shell has one too.", "What a shell has below the lowest energy that is counted, as in the 2s bands of N, O and F, is left out, so its count can be short.", "Energies are from the valence-band top, and states are counted down to −12 eV. A shell may have gaps between its marks, so its centre is a mean and needn't be a level. Weight in a distant band can pull a mark far out, and the centre too.", "The shares of the highest filled and the lowest empty state are means over any states that are degenerate with them. Those within 0.3 eV can differ, since a flatter band nearby can outweigh that state.", "The d shell of Er is wide enough to take in part of the neighbours' states, so its weight in the filled states can be too high.", "The remaining notes are on the crystal's structure and ground state.", "Er is calculated as trivalent, with its 4f electrons held in the core, so their moment and levels are left out. Its PAW file is pslibrary's, regenerated with an added f projector that was set by agreement with VASP.", "The gap in r²SCAN is usually too narrow, but the 4f levels that are left out, above all Pr's and Tb's, can really lie inside a wide gap, and make the real one narrower still."], "caution": "Some of these results are doubtful; see the notes after them.", "values": {"filled_shells": {"Er 5d": {"electrons_per_atom": 1.3, "centre_eV": -1.84, "lower_mark_eV": -2.7, "upper_mark_eV": -0.9}, "O 2p": {"electrons_per_atom": 5.0, "centre_eV": -1.22, "lower_mark_eV": -2.4, "upper_mark_eV": -0.3}}, "shares_within_0.3_eV_of_the_valence_band_top_percent": {"O 2p": 96, "Er 5d": 1, "the rest": 3}, "shares_within_0.3_eV_of_the_conduction_band_bottom_percent": {"Er 5d": 38, "O 2p": 7, "the rest": 56}, "shares_of_the_highest_filled_state_percent": {"O 2p": 98, "the rest": 2}, "shares_of_the_lowest_empty_state_percent": {"Er 5d": 2, "O 2p": 2, "the rest": 96}}, "structure": {"cell": {"a": 6.565, "b": 13.037, "c": 5.847, "beta": 122.92}, "sites": [["Na", "4e", 0, 0.0557, 0.25], ["Na", "4e", 0, 0.8198, 0.25], ["Er", "4e", 0, 0.3067, 0.25], ["Er", "4e", 0, 0.5672, 0.25], ["O", "8f", 0.2056, 0.4365, 0.2082], ["O", "8f", 0.2296, 0.3119, 0.7099]], "relaxed_in": "r²SCAN", "starting_structure": "a measured one from the Crystallography Open Database"}, "ground_state": {"method": "r²SCAN", "program": "our DFT code", "energy_above_hull_meV_per_atom": 0, "magnetic_order_without_4f_moments": "none"}, "notes_on_the_results": {"notes": ["The rest of the states lies in shells that aren't named, such as most elements' outer s, or in no orbital, as between the atoms. At the conduction-band bottom it is so large that the named shells are a poor description. Most metals' empty p shells aren't projected on, so their neighbours' counts and shares take in part of that weight."]}, "run_times": {"this_property": ["Our DFT code, r²SCAN single point with density of states (16 atoms, 5×5×5 k-mesh, 11×11×11 k-mesh for the density of states): 37 s on 16 vCPUs (AMD EPYC)."]}}